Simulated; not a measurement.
{"formula": "YIr", "space_group": "Pm-3m", "property": "optical response and colour of a metal", "method": {"name": "r²SCAN", "program": "dft", "known_error": "In our tests on 21 metals, its reflectance near 633 nm missed the measured one by 4 percentage points in the median, but by 19 to 28 in copper, TiN and AuAl₂, and in an earlier test by 38 in VN."}, "notes": ["The spectrum is that of independent particles, without local fields or spin–orbit coupling. The free electrons' damping isn't calculated, but taken as 0.1 eV. The transitions between bands are smeared by 0.1 eV, and their lifetimes, which would smooth peaks and dips, are left out.", "A reflectance is a flat surface's at normal incidence, and the colour is that of its mirror reflection in daylight. They and ε are means over polarisations. The film is free-standing and has that mean ε, and the sunlight is AM1.5G. The sphere is far smaller than the wavelength, and a value for a range is a mean over photon energy. The dip is the lowest clear local minimum from 390 to 750 nm, and its place is only rough.", "These are the figures of the magnetic order that is given, and can change much with that order. The plasma energy and colour can be far off if the moments are false. Its magnetic order, with its orbitals, has less symmetry than the structure, and so adds to any difference between polarisations. Domains, or warmth, would average that part out.", "The lowest plasmon is taken as the first energy at which ε₁ rises through zero with an ε₂ under 2, or under 5 if that zero is sharp. The strongest peak of energy loss can lie far higher. Over 8 eV ε₁ often grazes zero, so the plasmon can be many eV wide, and another zero could have counted. Its energy hasn't been tested against measurement."], "caution": "The crystal's structure or ground state is in some doubt; see the notes after the results.", "values": {"unscreened_plasma_energy_of_free_electrons_eV": 3.66, "polarisation_of_plasmon_and_onset": "in the direction in which the crystal conducts best", "lowest_plasmon_eV": 11.23, "interband_onset_eV": null, "reflectance_percent": {"450 nm": 28, "550 nm": 58, "633 nm": 69, "650 nm": 69}, "permittivity_at_633_nm": {"ε1": -10, "ε2": 10}, "dip_in_reflectance": {"wavelength_nm": 470, "reflectance_percent": 27}, "interband_ε2": {"0.5 eV": 160, "0.75 eV": 88, "1 eV": 48, "1.25 eV": 31, "1.5 eV": 20, "2 eV": 9.5, "3 eV": 7.9, "5 eV": 14}, "plasmonic_quality_−ε1/ε2_at_633_nm": 1.0, "colour_CIELAB": {"L*": 80, "a*": 4, "b*": 32, "C*": 32}, "sunlight_absorbed_by_an_opaque_piece_percent": 35, "daylight_through_a_10_nm_film_percent": 48, "width_of_hyperbolic_range_eV": null, "absorption_of_a_small_sphere_in_water_um2_per_um3": {"400 to 700 nm": 25, "700 to 1350 nm": 3.8}, "mean_interband_ε2_from_800_to_2500_nm": 60}, "structure": {"cell": {"a": 3.417}, "sites": [["Y", "1a", 0, 0, 0], ["Ir", "1b", 0.5, 0.5, 0.5]], "relaxed_in": "r²SCAN", "starting_structure": "a measured one from the Crystallography Open Database"}, "ground_state": {"method": "r²SCAN", "program": "dft", "energy_above_hull_meV_per_atom": 0, "magnetic_order": "antiferromagnetic", "kind_of_order_is_decided_in_this_method": false}, "notes_on_the_results": {"notes": ["The free electrons' plasma energy is 3.66 eV (4.4 along c, 3.2 along b and 3.2 along a). The plasmon is given for light polarised in the direction in which the crystal conducts best. That polarisation's ε₁ first rises through zero at 2.50 eV, but with an ε₂ of 5.3 that is too damped to count as a plasmon. The lowest zero that is sharp, or has little loss, is the plasmon at 11.23 eV.", "Up to 8 eV, the mean ε₂ of the transitions between bands has a local peak of 16 at 4.8 eV. For light polarised in the direction in which the crystal conducts best, the ε₂ of the transitions between bands is already over 1 at 0.3 eV, the lowest energy that is looked at, so no onset is given. A clear window, in which it stays under 1 just above the plasmon, is looked for only where the plasmon lies under 5 eV.", "Between 0.5 and 5 eV, a small sphere of it in water absorbs with its most prominent peak at 2.40 eV, where its cross-section for each volume is 46 μm² per μm³ and ε is −2.7 + 5.2i for the polarisation that absorbs most. The sphere's plasmon needs ε₁ near −3.5 and a small ε₂.", "From 0.3 eV, the lowest energy that is looked at, to 0.41 eV, ε₁ is negative for one polarisation and positive for another. But to count as hyperbolic it has to be larger in size than ε₂ in both, and no such range is 0.05 eV wide. Within that stretch it comes nearest at 0.30 eV, where ε is −109 + 220i along c and 72 + 228i along b.", "The order of its spins splits polarisations that the structure makes alike, so its contrast between polarisations and any hyperbolic range may owe something to that order, and aren't given as values.", "The remaining notes are on the crystal's structure and ground state.", "The magnetic order is undecided, since the lowest states are too close to rank with confidence. DFT often gives a metal weak moments that the real one lacks, so this one's may not be real.", "In its magnetic order, a distortion strains the crystal by up to 0.9%, which is averaged out in the structure that is given."]}, "run_times": {"this_property": ["r²SCAN single point with independent-particle optics (4 atoms, 2,744 k-points, 44 empty bands, spin-polarised): 37 min on 4 vCPUs (AMD EPYC)."]}}